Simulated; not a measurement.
{"step": "H2* + Br* → HBr* + H*", "face": "Mo₃Si(110)", "about": "Part of a network of reactions for the thermal atomic layer deposition of Mo3Si on itself. The slab was cut from the crystal at rev-vdW-DF2's lattice (a = 4.891 Å), and is 6.7 Å thick, with its lowest 44% of atoms held and Si outermost. In rev-vdW-DF2 it had the lowest surface energy of 15 endings of 5 low-index faces that aren't polar, each in its smallest cell, at chemical potentials midway between those of the film's equilibria with its two neighbouring solids. In rev-vdW-DF2's tests of this slab with Cl, CO and an adatom, a finer k-mesh than the energies' moved an energy of adsorption by up to 0.008 eV (0.5%), a wider cell (where the site was the same) by 0.005 eV (0.3%), and more held layers by 0.05 eV (3.1%), where the percentages are of those energies' mean size.", "method": "Plane-wave PAW DFT in our DFT code. rev-vdW-DF2 made the structures and vibrations, from starts that learned potentials proposed, and r²SCAN+rVV10, optB88-vdW and RPBE are single points on those structures. optB88-vdW is close kin to rev-vdW-DF2, so their agreement shows little, and RPBE has no dispersion, so it binds large fragments too weakly. A star marks what is adsorbed. Each fragment is alone in its cell on a clean face, where a film that grows is crowded and rough. Energies are electronic, with no zero-point energy unless they say so. The slab is Mo48Si24, with its lowest 32 atoms held, in a cell of 1.35 nm² by 25 Å, with a dipole correction. Its k-mesh is 2×2 shifted for structures and 3×3 shifted for energies, which are extrapolated from a Gaussian smearing of 0.2 eV. Each energy had a search for lower electronic states. rev-vdW-DF2's also tested for a magnet, and the other methods have spin only where it found one. Wavenumbers are with the slab held still, so by the reduced mass the stretch of a bond to one of its atoms is too low, by up to about half where that atom is much the lighter. Reactants and products are each at their lowest found, and apart, from runs that aren't among those timed here. For a metal complex that any cycle doses, a whole silane, H2, O2, O3 and N2O, that is only among the forms in which it lands from the gas. Atoms count as bonded within 1.22 times the sum of their covalent radii plus 0.1 Å, and hollows of different stacking aren't told apart.", "search": "The learned potential PET-MAD began 18 scans and 40 guesses with the bonds half made, and refined the lowest, which it also tried at 24 other places. Another learned potential climbed from 32 copies of the lowest tops. DFT tried 4 of the lowest paths, and a lower one may exist. Moves between sites and conformers are taken to be faster than the step. One calculator jumped between all these structures, which is the likely cause of any warning on its trajectory's energy.", "known_errors": ["Against 15 barriers of small molecules on Ru, Rh, Ir and NiAl, derived from measurements (three are those of functionals that match molecular beams, one of them RPBE), the mean absolute error was 0.41 eV (46% of the mean size) in rev-vdW-DF2, 0.50 (55%) in r²SCAN+rVV10, 0.35 (39%) in optB88-vdW and 0.16 (18%) in RPBE. On average rev-vdW-DF2 put the 7 from the gas 0.56 eV (77%) too low, the 5 splittings on the surface 0.29 eV (31%) too low and the 3 recombinations 0.28 eV (22%) too high. In rev-vdW-DF2, 29 differences between them of over 0.2 eV (0.87 on average) were 58% off, and 86% had the right sign. So rev-vdW-DF2 missed our pass mark (0.2 eV and 25%, with differences under 50% off and 85% right in sign). RPBE met it. Trends between faces are barely tested. No measured case had a halogen, a precursor or a large ligand, or was on Mo or a silicide.", "A random 162 steps were searched again on PET-MAD alone, about three times as hard and from another seed. In rev-vdW-DF2 its top was over 0.1 eV lower (about 14% of a typical barrier) in 24, and that much higher in 11. Only 10 of the lower ones were converged saddles that lead to the products, and those were at most 0.5 eV lower.", "As a test of the program alone, VASP made r²SCAN+rVV10 single points on the same structures for 1099 steps of smaller fragments without spin. Its barriers differed from our DFT code's by a mean 0.004 eV (0.6% of their mean size), and by at most 0.03."], "outcome": "The top is a saddle that was converged on DFT's forces, with a negative curvature along its mode. DFT relaxations from its two sides gave the structures before and after it. Those could stop at 0.05 eV/Å, so either may be a shelf and no true minimum.", "top_above_the_reactants_eV": {"rev-vdW-DF2": 1.17, "r²SCAN+rVV10": 1.23, "optB88-vdW": 1.14, "RPBE": 1.12, "range": "0.11 eV, 9% of their mean size (0.09 eV without RPBE)"}, "reaction_energy_eV": {"rev-vdW-DF2": 1.18, "r²SCAN+rVV10": 1.19, "optB88-vdW": 1.22, "RPBE": 1.17, "range": "0.05 eV, 4% of their mean size (0.04 eV without RPBE)", "signs": "agree"}, "rates": {"about": "By transition-state theory, at kT/h over the highest in free energy of the top and the two sides, with no tunnelling, diffusion or count of equivalent paths. Where two fragments meet, a constant is per site, and is to be multiplied by both coverages. The adsorbate's atoms vibrate harmonically on a rigid slab, with imaginary modes and those under 50 cm⁻¹ raised to that, which understates the entropy of what is loosely bound.", "°C": [200, 300, 400], "forward": {"rev-vdW-DF2_zero_point_change_to_the_top_eV": -0.07, "rev-vdW-DF2_prefactor_over_the_top_at_300_°C_per_s": "1.6e+13", "log10_rate_constant_per_s": {"rev-vdW-DF2": [1.1, 3.3, 4.9], "r²SCAN+rVV10": [0.7, 2.9, 4.5], "optB88-vdW": [0.7, 2.9, 4.6], "RPBE": [1.2, 3.4, 4.9], "range": [0.5, 0.5, 0.4], "range_without_RPBE": [0.4, 0.4, 0.4]}}, "backward": {"rev-vdW-DF2_zero_point_change_to_the_top_eV": -0.03, "rev-vdW-DF2_prefactor_over_the_top_at_300_°C_per_s": "8.2e+12", "log10_rate_constant_per_s": {"rev-vdW-DF2": [13.0, 13.1, 13.1], "r²SCAN+rVV10": [12.7, 12.8, 12.8], "optB88-vdW": [13.0, 13.1, 13.1], "RPBE": [13.0, 13.1, 13.1], "range": [0.3, 0.3, 0.3], "range_without_RPBE": [0.3, 0.3, 0.3]}}}, "in_rev-vdW-DF2": {"apart": {"H2*": "H to 1 Mo (×2)", "Br*": "Br to 1 Mo and 1 Si", "HBr*": "Br to 1 Mo", "H*": "H to 3 Mo"}, "along_the_path": {"before": {"eV_against_the_top_on_the_structures_mesh": -1.21, "parting_H1–H2_Å": 0.85, "forming_H1–Br3_Å": 4.1, "bonded": "H to 1 Mo (×2); Br to 1 Mo and 1 Si"}, "top": {"eV_against_the_top_on_the_structures_mesh": 0.0, "parting_H1–H2_Å": 4.16, "forming_H1–Br3_Å": 1.45, "bonded": "H to 1 Mo; Br to 1 Mo"}, "after": {"eV_against_the_top_on_the_structures_mesh": -0.01, "parting_H1–H2_Å": 4.53, "forming_H1–Br3_Å": 1.45, "bonded": "H to 1 Mo; Br to 1 Mo"}}, "at_the_top": {"bonds_to_the_slab_Å": {"H2–Mo(s)": [1.73], "Br3–Mo(s)": [2.9]}, "own_bonds_Å": {"H1–Br3": 1.45}, "bader_charge_e": -0.28, "bader_charges_e": {"H1": 0.14, "H2": -0.32, "Br3": -0.1}, "work_function_eV": {"clean": 4.7, "with_it": 4.51}, "d_band_centre_of_the_bonded_atoms_when_clean_eV": -0.28, "largest_move_of_a_slab_atom_Å": 0.16, "wavenumbers_cm-1": "129i 34 59 77 379 470 490 1730 2391", "structure_Å": "H1 0.00 0.00 2.56; H2 0.61 3.90 1.26; Br3 1.32 0.56 2.38; Mo(s) 0.62 3.92 -0.48; Mo(s) 1.43 0.83 -0.50"}}, "notes": ["In optB88-vdW, RPBE the top lies below the reactants or the products, so the barrier is only the rise to the higher of those."], "run_times": ["a search for a fragment's poses with the learned potential PET-MAD (74 atoms): 199 s on 16 vCPUs (AMD EPYC).", "a search for a step's saddles with the learned potential PET-MAD (75 atoms): 2,120 s on 16 vCPUs (AMD EPYC).", "rev-vdW-DF2 search for a saddle and its ends in our DFT code, with the learned potential PET-MAD choosing the steps, 2 runs (75 atoms): 558 to 1,740 s each on 16 vCPUs (AMD EPYC).", "rev-vdW-DF2 relaxation of a slab in our DFT code (72 atoms): 31 s on 16 vCPUs (AMD EPYC).", "rev-vdW-DF2 single point on a slab in our DFT code, with a search for lower electronic states, 3 runs (72 to 75 atoms): 15 to 373 s each on 16 vCPUs (AMD EPYC, Intel Xeon).", "r²SCAN+rVV10 single point on a slab in our DFT code, with a search for lower electronic states, 2 runs (72 to 75 atoms): 108 to 215 s each on 16 vCPUs (AMD EPYC, Intel Xeon).", "optB88-vdW single point on a slab in our DFT code, with a search for lower electronic states, 2 runs (72 to 75 atoms): 43 to 68 s each on 16 vCPUs (AMD EPYC).", "RPBE single point on a slab in our DFT code, with a search for lower electronic states, 2 runs (72 to 75 atoms): 35 to 55 s each on 16 vCPUs (AMD EPYC).", "searches for saddles and their ends with a learned potential, and not DFT (75 atoms): 28 s on one shared H100.", "rev-vdW-DF2 force constants of an adsorbate by finite differences in our DFT code (75 atoms): 427 s on 16 vCPUs (AMD EPYC)."]}